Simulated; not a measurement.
{"formula": "La3Rh4P4", "space_group": "Immm", "property": "orbital make-up of the electronic states", "method": {"name": "r²SCAN, with Löwdin's projections of the states", "program": "our DFT code", "known_error": "In our tests on 61 crystals, our DFT code and VASP agreed within 0.05 eV on a centre and 1 point on a share nine times in ten, but another choice of orbitals often changes a share by 10 to 60% of itself, and typically moves a centre by 0.1 eV, or by 0.3 for an early metal's d and 0.7 for a metal's p."}, "notes": ["Our DFT code projects the states on free atoms' orbitals, made orthogonal by Löwdin's method, and our own script averages over energy, so counts and shares are approximate.", "A shell's centre is the mean energy of the middle 80% of its filled states, over all its element's atoms, and its marks are the means around their 10% and 90% points. Its count includes its share of the bonds, so a formally empty shell has one too.", "Energies are from the Fermi level, and states are counted down to −12 eV, or −17 for La 5d and P 3p. A shell may have gaps between its marks, so its centre is a mean and needn't be a level. Weight in a distant band can pull a mark far out, and the centre too.", "Densities of states are of both spins, and are converged to about 5%, except beside narrow peaks and in dips. Those at the Fermi level are averaged over about 0.1 eV, so beside a steep edge they take in its tail.", "The rest of the states lies in shells that aren't named, such as most elements' outer s, or in no orbital, as between the atoms. Most metals' empty p shells aren't projected on, so their neighbours' counts and shares take in part of that weight.", "The d shell of La is wide enough to take in part of the neighbours' states, so its weight in the filled states and at the Fermi level can be too high.", "The f shell of La is empty in the free atom, so its count is mixed in from other states, and its weight in the filled states and at the Fermi level depends much on the projection."], "structure": {"cell": {"a": 4.073, "b": 4.112, "c": 24.461}, "sites": [["La", "2a", 0, 0, 0], ["La", "4j", 0.5, 0, 0.3548], ["Rh", "4i", 0, 0, 0.2475], ["Rh", "4j", 0.5, 0, 0.0976], ["P", "4i", 0, 0, 0.4509], ["P", "4j", 0.5, 0, 0.1946]], "relaxed_in": "r²SCAN", "starting_structure": "a calculated one from the Open Quantum Materials Database"}, "values": {"filled_shells": {"La 5d": {"electrons_per_atom": 2.1, "centre_eV": -3.06, "lower_mark_eV": null, "upper_mark_eV": -0.5}, "La 4f": {"electrons_per_atom": 0.2, "centre_eV": -2.06, "lower_mark_eV": -5.3, "upper_mark_eV": -0.3}, "Rh 4d": {"electrons_per_atom": 8.3, "centre_eV": -2.98, "lower_mark_eV": -5.4, "upper_mark_eV": -1.3}, "P 3p": {"electrons_per_atom": 3.5, "centre_eV": -4.21, "lower_mark_eV": -6.1, "upper_mark_eV": -1.0}}, "states_at_the_fermi_level_per_eV_per_atom": 0.38, "mean_states_per_eV_per_atom_in_ranges_from_the_fermi_level": {"−1.5 to 0 eV": 0.55, "−0.3 to 0 eV": 0.41, "0 to 0.3 eV": 0.48, "0 to 1.5 eV": 0.49}, "shares_at_the_fermi_level_percent": {"Rh 4d": 35, "La 5d": 33, "P 3p": 19, "La 4f": 4, "the rest": 9}, "states_at_the_fermi_level_per_eV_per_atom_of_its_element": {"La 5d": 0.46, "La 4f": 0.061, "Rh 4d": 0.37, "P 3p": 0.19}}, "ground_state": {"method": "r²SCAN", "program": "our DFT code", "energy_above_hull_meV_per_atom": 16, "magnetic_order": "none"}, "notes_on_the_results": {"notes": ["Part of La 5d lies far down, among the s bands, which pull its lower mark down to −8.8 eV, so that isn't given as a value.", "Within 1.5 eV of the Fermi level the density of states, per eV and atom and averaged over about 0.1 eV, is highest (0.88) at −1.40 eV. Within 1.5 eV of the Fermi level it is lowest (0.34) at +0.90 eV."]}, "run_times": {"this_property": ["Our DFT code, r²SCAN single point with density of states (11 atoms, 9×9×9 k-mesh, 16×16×16 k-mesh for the density of states): 63 s on 16 vCPUs (AMD EPYC)."]}}